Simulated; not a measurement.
{"formula": "Y4W2Al3C3", "space_group": "C2/c", "property": "Bader charges", "method": {"name": "r²SCAN, with Bader's analysis of the density", "program": "our DFT code", "known_error": "In our tests on over 100 crystals, our DFT code's and VASP's mean charges of an element differed by 0.01 e in the median, and by about 0.3 e at most, in perchlorates, where our DFT code's match a calculation with all the electrons."}, "notes": ["Sites are numbered by element in the order of the structure's list, and are given only where an element's atoms differ by 0.05 e or more.", "A Bader charge is not an oxidation state: in a salt it's usually smaller, and in an alloy it also counts how the atoms share the space.", "Our own script averages the atoms' charges, and gives any maximum of the density on a bond between two like atoms of a non-metal or metalloid to those atoms.", "Electrons between the atoms, as in an electride, count as an atom's unless the density has a maximum there.", "The values leave out spin–orbit coupling."], "values": {"mean_charges_e": {"Y": 1.61, "W": 0.52, "Al": -0.63, "C": -1.87}, "charges_of_unlike_sites_e": {"Al1": -0.67, "Al2": -0.6}, "mean_basin_volumes_Å3": {"Y": 15.1, "W": 18.9, "Al": 23.5, "C": 14.3}}, "structure": {"cell": {"a": 10.202, "b": 5.982, "c": 14.336, "beta": 104.61}, "sites": [["Y", "8f", 0.1183, 0.0705, 0.1016], ["Y", "8f", 0.2078, 0.0915, 0.3982], ["W", "8f", 0.0641, 0.4111, 0.9287], ["Al", "4e", 0, 0.8289, 0.25], ["Al", "8f", 0.1246, 0.4582, 0.2463], ["C", "4c", 0.25, 0.25, 0], ["C", "8f", 0.0737, 0.2787, 0.4999]], "relaxed_in": "r²SCAN", "starting_structure": "a calculated one from the Open Quantum Materials Database"}, "ground_state": {"method": "r²SCAN", "program": "our DFT code", "energy_above_hull_meV_per_atom": 74, "magnetic_order": "none"}, "run_times": {"this_property": ["Our DFT code, r²SCAN single point with Bader charges (24 atoms, 243 k-points): 39 s on 16 vCPUs (Intel Xeon)."]}}